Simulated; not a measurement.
{"formula": "LaPdIn2", "space_group": "Cmcm", "property": "plasma frequency and Fermi velocity", "method": {"name": "r²SCAN", "program": "The DFT code and BoltzTraP2 26.3.1", "known_error": "In our tests on 28 metals, its plasma frequencies missed the measured ones by 13% in the median and were mostly too high, most of all in the magnets Fe and FeSn, at 1.7 and 2.6 times the measured."}, "notes": ["BoltzTraP2 interpolated the bands from 480 irreducible k-points. The sums over the Fermi surface are at 300 K, without spin–orbit coupling. The plasma frequency is Drude's, unscreened. All electrons are taken to have one mean free path λ, which isn't calculated. Correlations that make electrons heavier are left out."], "caution": "The crystal's structure or ground state is in some doubt; see the notes after the results.", "structure": {"cell": {"a": 4.669, "b": 10.879, "c": 7.518}, "sites": [["La", "4c", 0, 0.0753, 0.25], ["Pd", "4c", 0, 0.7934, 0.25], ["In", "8f", 0, 0.3596, 0.0515]], "relaxed_in": "r²SCAN", "starting_structure": "a measured one from the Crystallography Open Database"}, "values": {"plasma_frequency_eV": 3.25, "rms_fermi_velocity_1e5_m_per_s": 3.43, "resistivity_times_mean_free_path_1e-16_ohm_m2": 18.0, "lowest_plasma_frequency_eV": 3.14, "highest_plasma_frequency_eV": 3.37, "resistivity_times_mean_free_path_along_best_axis_1e-16_ohm_m2": 17.7, "resistivity_times_mean_free_path_along_worst_axis_1e-16_ohm_m2": 18.1}, "ground_state": {"method": "r²SCAN", "program": "dft", "energy_above_hull_meV_per_atom": 4, "magnetic_order": "none"}, "notes_on_the_results": {"notes": ["The plasma frequency is 3.37 eV along b, 3.24 along a and 3.14 along c, with a root mean square of 3.25.", "The resistivity times λ is 17.7 × 10⁻¹⁶ Ω m² along a, 18.1 along b and 18.1 along c, with a harmonic mean of 18.0.", "The remaining notes are on the crystal's structure and ground state.", "Learned potentials relaxed some other structures of this formula and put them higher, and DFT didn't calculate them, so one may still be lower."]}, "run_times": {"this_property": ["r²SCAN single point with band energies (8 atoms, 240 k-points, bands at 78 k-points): 18 s on 4 vCPUs (AMD EPYC).", "r²SCAN single point with band energies, 4 runs (8 atoms, 240 k-points): from 14 s (bands at 201 k-points) to 44 s (bands at 480 k-points) on 16 vCPUs (Intel Xeon), summing to 94 s.", "BoltzTraP2, band interpolation and Boltzmann transport, 3 runs (8 atoms): from 5 s (5 bands, 78 irreducible k-points) to 6 s (6 bands, 480 irreducible k-points) on 4 vCPUs (AMD EPYC), summing to 17 s.", "Together these used 27 vCPU-minutes."]}}